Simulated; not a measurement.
{"material": "amorphous SiO₂/largely crystalline HfO₂ with an oxide layer of 75% Th and 25% Mg", "family": "dipole layers between amorphous silica and largely crystalline hafnia", "design": {"dopant": "Th", "codopant": "Mg", "share": 25}, "added_cations_1e14_per_cm2": {"Mg": 1.81, "Th": 5.44}, "method": "Learned potentials made this structure. NEP89 quenched the two films, and PET-MAD relaxed them, and then, with every mass set to 25 u, melted the middle of the stack at 5000 K, held it at 3200 K for 4.5 ps, cooled it to 1400 K in 9 ps and then to 100 K, and relaxed it. r²SCAN at 500 eV (PAW, Γ point, dipole correction) then relaxed it for up to 12 steps, towards 0.12 eV/Å. Atoms tagged 0 stayed where the potentials put them, and those tagged 2 moved as one body. The undoped stacks' and crystalline oxides' values were calculated beforehand in the DFT code, with the same PAW files. A threshold shift is the vacuum step of a blank, which is the same stack with a layer of HfO₂, less this stack's.", "check_against_measurements": "This method missed its check: for six elements, differences between mean shifts were 0.32 V off, where 0.25 was allowed and predicting no change gives 0.44. That supports a large change's direction, and not its size. The other quantities are unchecked. No measured shift was compared for Th.", "limits": "There is no silicon channel, gate metal or fixed charge, and the layer was put at the interface by hand. The potentials have no explicit long-range electrostatics. PET-MAD's energies favour large dipoles more than r²SCAN's do, so it probably exaggerates differences between layers. The slab's free faces can set its gap. The melt's height is fixed by an assumed volume for each oxide, which the added thickness mostly repeats.", "note": "This is one small glass. Its step scatters from glass to glass by 0.6 to 1.2 V, depending on the layer, so only the mean of many is a prediction. A state's shares are as the DFT code divides it among the atoms, and another division would give other shares.", "zero_of_the_shifts": "The blank only adds HfO₂ to HfO₂, which should shift nothing, yet its vacuum step lies 0.26 ± 0.05 V from that of the stack with no layer, for an unknown cause. So the zero of these shifts is unsure by about that much, and those from the blank were mostly more negative than the measured ones.", "threshold_shift_of_all_cells_V": {"mean": -0.426, "standard_error": 0.066, "cells": 126, "mean_from_the_stack_with_no_layer": -0.151}, "r2SCAN": {"vacuum_step_hafnia_less_silica_eV": -1.362, "slab_gap_eV": 3.983, "highest_filled_state_shares": {"O": 0.95, "Si": 0.03, "Hf": 0.0, "Th": 0.01, "Mg": 0.01}, "lowest_empty_state_shares": {"O": 0.41, "Si": 0.0, "Hf": 0.54, "Th": 0.05, "Mg": 0.0}, "threshold_shift_V": -0.06, "largest_force_left_eV_per_angstrom": 0.136, "dopants": {"Mg": {"effective_coordination_number": 3.72, "oxygen_bond_angstrom": 1.983, "share_of_its_oxygens_on_Si": 0.5, "share_of_its_oxygens_on_Hf": 0.88}, "Th": {"effective_coordination_number": 5.92, "oxygen_bond_angstrom": 2.353, "share_of_its_oxygens_on_Si": 0.33, "share_of_its_oxygens_on_Hf": 0.7}}, "Si_O_Si_bridges": 41, "oxygens_on_one_Si": 14, "O_O_bonds": 0}, "structure_from_the_learned_potentials": {"cell_angstrom": [10.5, 10.5, 29.0], "elements": "O O Si O O O O O O Si Si O Si Si Si O O O Si O O O Si O O O Si Si O O Si O O O Si O Si O O Si O O O O O Si O Si O Si Si O O Si Si Si O O O O O Si O O O O Si Si O O O O Hf Hf O Hf O O Hf O Hf O O Hf Hf O Hf O Hf O O O O O O Hf O O O O O Hf O Hf O O Hf Hf O O Hf O O O O O O O O O Hf O O O O Hf O O Hf Hf Hf O O Hf O Hf Hf O O O O O Hf O O O O O O Th Mg O O O Th O Th Th O Th Th O O O Mg O", "tags": "1000010001111101010001000001111010010001110111011001110010010001001010101112121211112221212222111111221111212121222121221211221211112222222211221111111111111111111111", "positions_angstrom": [[5.088, 4.548, 9.966], [2.27, 1.735, 8.23], [4.449, 5.534, 6.032], [8.019, 7.15, 5.04], [8.524, 3.012, 6.264], [9.268, 2.626, 10.801], [5.318, 6.712, 5.291], [0.569, 9.319, 8.48], [6.514, 10.289, 7.53], [2.755, 0.737, 9.462], [7.633, 7.208, 12.956], [5.783, 8.622, 9.522], [9.447, 2.193, 12.366], [10.499, 7.2, 12.291], [6.81, 8.898, 8.347], [5.794, 8.979, 18.55], [5.598, 1.404, 5.667], [8.343, 9.058, 8.995], [6.651, 0.181, 5.932], [6.735, 7.722, 7.237], [9.37, 0.597, 7.683], [4.596, 9.528, 11.653], [8.494, 4.187, 7.377], [1.124, 5.967, 8.155], [9.398, 8.479, 6.73], [2.342, 7.92, 7.008], [1.857, 1.486, 6.642], [10.256, 3.535, 9.888], [4.053, 1.304, 10.336], [6.72, 5.999, 13.449], [6.837, 1.732, 13.489], [7.057, 4.287, 8.077], [10.494, 8.731, 12.824], [2.818, 5.676, 5.938], [5.484, 4.293, 8.422], [1.693, 0.487, 10.645], [4.62, 2.615, 6.164], [8.17, 0.663, 5.495], [8.886, 5.684, 6.96], [5.461, 8.288, 11.068], [0.835, 6.216, 13.273], [4.408, 6.767, 18.229], [1.88, 10.378, 6.41], [4.607, 6.928, 11.171], [10.369, 5.118, 10.284], [1.11, 6.04, 9.809], [4.791, 5.529, 7.627], [4.077, 5.434, 10.905], [0.305, 2.836, 12.936], [1.972, 9.331, 7.643], [1.638, 6.504, 6.688], [1.269, 3.077, 10.25], [0.863, 2.279, 17.867], [1.259, 5.967, 14.838], [9.27, 1.555, 6.36], [6.573, 7.714, 5.618], [8.978, 6.672, 12.189], [0.367, 1.914, 6.083], [4.869, 4.063, 5.432], [7.25, 0.453, 14.421], [4.868, 2.918, 7.766], [9.285, 6.987, 6.078], [3.149, 9.836, 8.635], [6.115, 1.18, 12.11], [9.59, 3.572, 8.405], [6.321, 9.27, 5.145], [4.63, 0.642, 11.75], [9.541, 9.507, 7.986], [6.835, 8.129, 11.86], [3.066, 2.214, 5.845], [2.596, 5.559, 10.238], [0.346, 6.641, 5.687], [1.108, 2.418, 19.891], [7.892, 2.672, 19.824], [9.816, 3.118, 20.136], [3.114, 0.74, 22.423], [10.342, 0.462, 20.347], [8.363, 9.831, 21.944], [4.849, 7.668, 19.91], [6.612, 7.426, 23.958], [0.603, 0.59, 16.652], [5.924, 0.607, 16.958], [8.619, 8.221, 19.229], [6.108, 8.929, 16.562], [10.113, 5.987, 22.434], [3.109, 4.613, 23.908], [8.367, 3.322, 23.531], [9.494, 1.085, 15.574], [4.865, 8.574, 23.529], [3.249, 6.275, 20.368], [1.365, 7.103, 22.142], [4.862, 1.858, 22.138], [4.864, 7.105, 22.14], [3.111, 9.863, 23.891], [0.168, 9.356, 15.606], [9.815, 8.091, 17.176], [5.512, 4.493, 16.712], [8.337, 1.329, 18.422], [8.134, 9.252, 16.542], [3.786, 2.41, 17.556], [10.112, 7.425, 23.957], [3.114, 5.986, 22.435], [3.41, 9.016, 19.837], [1.579, 5.76, 19.452], [2.3, 5.28, 17.585], [2.383, 3.853, 19.623], [6.613, 5.99, 22.432], [2.051, 3.479, 16.556], [10.117, 2.173, 23.951], [5.718, 2.601, 19.58], [8.364, 8.577, 23.529], [10.197, 5.926, 20.248], [8.368, 4.582, 21.952], [1.368, 1.857, 22.132], [1.359, 9.829, 21.944], [6.882, 0.575, 20.333], [6.616, 9.869, 23.901], [5.833, 2.666, 14.336], [4.869, 9.83, 21.945], [10.118, 4.615, 23.909], [1.536, 9.631, 19.522], [3.114, 2.17, 23.958], [1.947, 1.53, 15.55], [6.486, 6.435, 20.263], [4.859, 4.579, 21.952], [4.863, 3.322, 23.533], [2.289, 10.131, 17.724], [6.614, 4.616, 23.903], [8.386, 6.155, 19.392], [8.606, 10.128, 19.648], [9.194, 9.896, 14.3], [0.889, 4.47, 15.28], [8.362, 7.106, 22.14], [10.115, 0.738, 22.425], [6.613, 2.176, 23.954], [1.364, 8.573, 23.529], [6.613, 0.74, 22.426], [3.116, 7.423, 23.96], [10.113, 9.867, 23.9], [8.365, 1.857, 22.138], [5.364, 7.239, 15.86], [2.646, 0.934, 20.17], [1.366, 3.322, 23.53], [1.364, 4.578, 21.949], [8.962, 6.351, 17.539], [0.741, 7.356, 10.779], [8.085, 8.231, 14.123], [8.105, 2.654, 13.115], [3.421, 3.521, 15.05], [4.239, 1.34, 15.438], [0.325, 9.964, 11.396], [3.628, 1.17, 12.929], [1.224, 7.694, 18.613], [9.58, 0.56, 12.525], [4.838, 4.419, 18.706], [10.274, 9.86, 18.214], [5.086, 5.148, 14.684], [4.731, 0.679, 19.015], [4.225, 9.525, 15.862], [3.006, 7.712, 16.713], [2.285, 2.899, 12.181], [0.726, 7.015, 15.965], [2.89, 6.29, 14.908], [3.863, 4.595, 12.277], [7.819, 0.957, 16.533], [7.465, 4.376, 18.966]]}, "structure_after_r2SCAN": {"cell_angstrom": [10.5, 10.5, 29.0], "elements": "O O Si O O O O O O Si Si O Si Si Si O O O Si O O O Si O O O Si Si O O Si O O O Si O Si O O Si O O O O O Si O Si O Si Si O O Si Si Si O O O O O Si O O O O Si Si O O O O Hf Hf O Hf O O Hf O Hf O O Hf Hf O Hf O Hf O O O O O O Hf O O O O O Hf O Hf O O Hf Hf O O Hf O O O O O O O O O Hf O O O O Hf O O Hf Hf Hf O O Hf O Hf Hf O O O O O Hf O O O O O O Th Mg O O O Th O Th Th O Th Th O O O Mg O", "tags": "1000010001111101010001000001111010010001110111011001110010010001001010101112121211112221212222111111221111212121222121221211221211112222222211221111111111111111111111", "positions_angstrom": [[5.096, 4.529, 9.96], [2.27, 1.735, 8.23], [4.449, 5.534, 6.032], [8.019, 7.15, 5.04], [8.524, 3.012, 6.264], [9.196, 2.572, 10.667], [5.318, 6.712, 5.291], [0.569, 9.319, 8.48], [6.514, 10.289, 7.53], [2.724, 0.733, 9.45], [7.564, 7.084, 12.856], [5.79, 8.587, 9.518], [9.314, 1.882, 12.119], [10.463, 7.112, 12.097], [6.81, 8.898, 8.347], [5.692, 8.647, 17.963], [5.598, 1.404, 5.667], [8.345, 9.05, 8.989], [6.651, 0.181, 5.932], [6.735, 7.722, 7.237], [9.37, 0.597, 7.683], [4.455, 9.457, 11.575], [8.494, 4.187, 7.377], [1.124, 5.967, 8.155], [9.398, 8.479, 6.73], [2.342, 7.92, 7.008], [1.857, 1.486, 6.642], [10.272, 3.517, 9.899], [4.075, 1.262, 10.2], [6.763, 5.762, 13.193], [6.769, 1.481, 13.295], [7.057, 4.287, 8.077], [10.49, 8.616, 12.678], [2.818, 5.676, 5.938], [5.484, 4.293, 8.422], [1.668, 0.409, 10.595], [4.62, 2.615, 6.164], [8.17, 0.663, 5.495], [8.886, 5.684, 6.96], [5.393, 8.251, 11.044], [0.847, 6.034, 12.921], [4.318, 6.438, 17.782], [1.88, 10.378, 6.41], [4.588, 6.87, 11.156], [10.34, 5.123, 10.26], [1.106, 6.006, 9.771], [4.791, 5.529, 7.627], [4.05, 5.377, 10.879], [0.13, 2.306, 12.894], [1.972, 9.331, 7.643], [1.638, 6.504, 6.688], [1.24, 3.099, 10.425], [0.809, 2.023, 17.476], [1.318, 5.772, 14.478], [9.27, 1.555, 6.36], [6.573, 7.714, 5.618], [8.92, 6.679, 12.05], [0.367, 1.914, 6.083], [4.869, 4.063, 5.432], [7.131, 0.137, 14.191], [4.868, 2.918, 7.766], [9.285, 6.987, 6.078], [3.149, 9.836, 8.635], [6.058, 1.008, 11.914], [9.59, 3.572, 8.405], [6.321, 9.27, 5.145], [4.53, 0.579, 11.598], [9.541, 9.507, 7.986], [6.739, 8.127, 11.91], [3.066, 2.214, 5.845], [2.588, 5.574, 10.21], [0.346, 6.641, 5.687], [1.124, 2.201, 19.5], [7.928, 2.452, 19.445], [9.848, 2.821, 19.797], [3.063, 0.354, 21.916], [10.286, 0.174, 19.872], [8.313, 9.446, 21.437], [4.806, 7.394, 19.398], [6.562, 7.041, 23.451], [0.569, 0.402, 16.198], [5.885, 0.393, 16.626], [8.791, 7.924, 18.868], [6.22, 8.745, 15.934], [10.063, 5.602, 21.927], [3.059, 4.228, 23.401], [8.316, 2.937, 23.024], [9.433, 0.877, 15.149], [4.814, 8.189, 23.021], [3.223, 5.96, 19.892], [1.314, 6.718, 21.635], [4.812, 1.473, 21.63], [4.813, 6.72, 21.633], [3.061, 9.478, 23.384], [0.115, 9.148, 15.23], [9.846, 7.854, 16.775], [5.556, 4.242, 16.456], [8.366, 1.181, 18.003], [8.151, 9.184, 16.516], [3.726, 2.197, 17.211], [10.061, 7.04, 23.45], [3.063, 5.601, 21.927], [3.36, 8.72, 19.282], [1.536, 5.591, 18.926], [2.12, 5.165, 17.052], [2.315, 3.655, 18.998], [6.562, 5.604, 21.924], [2.08, 3.267, 16.338], [10.067, 1.788, 23.444], [5.778, 2.311, 19.235], [8.313, 8.192, 23.022], [10.154, 5.576, 19.725], [8.318, 4.196, 21.444], [1.317, 1.472, 21.625], [1.308, 9.444, 21.437], [6.818, 0.124, 19.818], [6.565, 9.484, 23.393], [5.825, 2.413, 14.197], [4.818, 9.445, 21.438], [10.068, 4.23, 23.402], [1.497, 9.427, 19.032], [3.063, 1.784, 23.451], [1.87, 1.428, 15.097], [6.416, 6.086, 19.732], [4.808, 4.194, 21.445], [4.812, 2.937, 23.026], [2.32, 9.91, 17.18], [6.563, 4.231, 23.395], [8.357, 5.915, 18.877], [8.586, 9.855, 19.043], [9.139, 9.717, 13.955], [1.07, 4.193, 14.704], [8.312, 6.721, 21.633], [10.065, 0.353, 21.918], [6.563, 1.791, 23.447], [1.313, 8.188, 23.022], [6.563, 0.355, 21.919], [3.065, 7.038, 23.453], [10.062, 9.482, 23.392], [8.314, 1.472, 21.631], [5.388, 7.026, 15.502], [2.63, 0.652, 19.7], [1.316, 2.937, 23.023], [1.313, 4.193, 21.442], [8.825, 6.165, 17.017], [0.684, 7.389, 10.607], [7.95, 8.026, 14.161], [8.036, 2.381, 12.952], [3.435, 3.334, 14.77], [4.166, 1.086, 15.14], [0.325, 9.732, 11.097], [3.583, 1.141, 12.792], [1.15, 7.499, 18.154], [9.315, 0.24, 12.087], [4.908, 4.164, 18.43], [10.334, 9.676, 17.754], [5.134, 4.913, 14.432], [4.78, 0.357, 18.625], [4.3, 9.302, 15.279], [3.09, 7.607, 16.291], [2.092, 2.968, 12.59], [0.677, 6.784, 15.544], [2.924, 6.158, 14.53], [3.862, 4.53, 12.241], [7.774, 0.83, 16.186], [7.538, 4.084, 18.513]]}, "run_times": ["melt and quench of 2 cells with the learned potential PET-MAD, 64 runs (166 atoms): 3,061 to 6,061 s each on 4 vCPUs (AMD EPYC, Intel Xeon).", "r²SCAN relaxation, 127 runs (166 atoms): 162 to 914 s each on 16 vCPUs (AMD EPYC, Intel Xeon).", "HSE06 single point, 4 runs (166 atoms): 492 to 948 s each on 16 vCPUs (AMD EPYC, Intel Xeon)."]}